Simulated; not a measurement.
{"formula": "CsCdAuS2", "space_group": "Cmme", "property": "phonon spectrum", "method": {"name": "harmonic phonons by finite displacements in r²SCAN+rVV10", "program": "The DFT code for the forces and phonopy 4.13 for the interpolation, with our own scripts for the force constants and sums", "known_error": "In our tests of r²SCAN on insulators without moments, the highest optical frequency at Γ, without any longitudinal shift, was typically 1.3% from the measured one (91 crystals) and the entropy at 298 K 1.2% (62), with nine in ten within about 6 and 4%, but one soft polar mode was 30% too low."}, "notes": ["The force constants are from frozen waves at 6 distinct wavevectors, on a superlattice that is at least 12 Å across.", "The LO–TO splitting is from Born charges and ε∞ found by perturbation theory with r²SCAN.", "The optical frequencies at Γ are without the shift of the longitudinal modes.", "The sums over the modes are given whether or not the crystal survives to each temperature, and leave out anharmonicity and thermal expansion.", "An instability between the calculated wavevectors could be missed, as could a weak one to a uniform strain.", "The Debye temperature is that of a Debye spectrum with the same mean frequency, and can lie far from the usual one, which rests on the sound waves.", "The dispersion's lines are in the reciprocal axes of the conventional cell, and run from Γ up to the wave that doubles the primitive cell. A point with * is interpolated, which is least sure for the lowest branches, and can make a real mode imaginary. At ζ = 0 the longitudinal modes have their shift for that direction.", "Wavevectors q are in the reciprocal axes of the conventional cell. After ≡ comes the shortest equivalent one.", "The values leave out spin–orbit coupling.", "The remaining notes are on the crystal's structure and ground state.", "The gap in r²SCAN+rVV10 is typically 20 to 30% too narrow, by our tests.", "With spin–orbit coupling a gap in r²SCAN+rVV10 is usually too narrow, so it needn't be nearer the real one than the gap without."], "structure": {"cell": {"a": 6.532, "b": 13.949, "c": 6.056}, "sites": [["Cs", "4g", 0, 0.25, 0.2713], ["Cd", "4a", 0.25, 0, 0], ["Au", "4d", 0, 0, 0.5], ["S", "8m", 0, 0.1103, 0.7869]], "relaxed_in": "r²SCAN+rVV10", "starting_structure": "a measured one from the Crystallography Open Database"}, "values": {"has_imaginary_modes": false, "highest_frequency_cm-1": 342, "optical_frequencies_at_gamma_cm-1": [32, 46, 49, 54, 55, 56, 57, 61, 62, 64, 67, 71, 72, 79, 110, 180, 199, 206, 226, 227, 240, 256, 257, 320, 329, 331, 333], "highest_longitudinal_frequency_at_gamma_cm-1": 342, "frequencies_at_zone_boundary_cm-1": {"q = (1, 0, 0) ≡ (0, 1, 0)": [16, 29, 31, 41, 46, 48, 49, 50, 51, 54, 60, 61, 70, 70, 74, 74, 77, 111, 180, 199, 205, 219, 226, 254, 255, 263, 322, 327, 331, 339], "q = (1/2, 1/2, 1/2)": [30, 30, 35, 35, 44, 44, 48, 48, 52, 52, 61, 61, 70, 70, 75, 75, 87, 87, 201, 201, 208, 208, 232, 232, 265, 265, 327, 327, 331, 331], "q = (1, 0, 1/2) ≡ (0, 1, 1/2)": [32, 35, 37, 37, 38, 42, 44, 44, 48, 55, 60, 68, 68, 69, 71, 72, 74, 115, 188, 197, 212, 216, 222, 238, 264, 275, 326, 330, 331, 331], "q = (0, 0, 1/2)": [33, 35, 35, 40, 41, 48, 48, 49, 51, 51, 59, 64, 64, 67, 69, 69, 72, 113, 189, 197, 212, 217, 228, 243, 266, 268, 320, 327, 334, 338], "q = (1/2, 1/2, 0)": [33, 33, 36, 36, 44, 44, 47, 47, 59, 59, 63, 63, 65, 65, 74, 74, 87, 87, 192, 192, 231, 231, 238, 238, 254, 254, 326, 326, 332, 332]}, "dispersion_cm-1": {"(ζ, 0, 0)": {"ζ = 0": [0, 0, 0, 39, 46, 49, 54, 55, 56, 57, 61, 62, 64, 67, 71, 72, 79, 110, 180, 206, 225, 227, 240, 246, 256, 257, 320, 329, 331, 333], "ζ = 1/2*": [25, 31, 38, 40, 44, 46, 47, 49, 57, 58, 60, 60, 67, 68, 73, 75, 87, 88, 190, 193, 229, 233, 237, 240, 251, 256, 325, 328, 329, 334], "ζ = 1": [16, 29, 31, 41, 46, 48, 49, 50, 51, 54, 60, 61, 70, 70, 74, 74, 77, 111, 180, 199, 205, 219, 226, 254, 255, 263, 322, 327, 331, 339]}, "(0, ζ, 0)": {"ζ = 0": [0, 0, 0, 32, 46, 49, 54, 55, 56, 58, 61, 62, 64, 71, 72, 74, 87, 110, 180, 199, 206, 225, 227, 253, 256, 257, 320, 331, 333, 338], "ζ = 1/2*": [10, 20, 30, 31, 46, 47, 49, 53, 54, 56, 60, 61, 68, 71, 73, 74, 83, 110, 180, 199, 206, 223, 226, 253, 255, 260, 321, 329, 332, 339], "ζ = 1": [16, 29, 31, 41, 46, 48, 49, 50, 51, 54, 60, 61, 70, 70, 74, 74, 77, 111, 180, 199, 205, 219, 226, 254, 255, 263, 322, 327, 331, 339]}, "(0, 0, ζ)": {"ζ = 0": [0, 0, 0, 32, 46, 49, 54, 55, 56, 57, 62, 64, 65, 67, 71, 77, 79, 110, 180, 199, 206, 225, 240, 256, 256, 257, 320, 329, 333, 342], "ζ = 1/4*": [19, 23, 33, 33, 39, 47, 48, 50, 56, 59, 61, 63, 66, 67, 71, 72, 75, 112, 186, 192, 213, 221, 233, 247, 264, 264, 320, 328, 333, 340], "ζ = 1/2": [33, 35, 35, 40, 41, 48, 48, 49, 51, 51, 59, 64, 64, 67, 69, 69, 72, 113, 189, 197, 212, 217, 228, 243, 266, 268, 320, 327, 334, 338]}}, "density_of_states": {"bin_width_cm-1": 20, "percent_of_modes": [1, 13, 21, 21, 2, 2, 0, 0, 0, 6, 5, 7, 4, 4, 0, 0, 13, 0]}, "mean_frequency_cm-1": 138, "mean_frequency_by_element_cm-1": {"Cs": 53, "Cd": 95, "Au": 71, "S": 236}, "debye_temperature_of_the_mean_frequency_K": 265, "widest_gap_cm-1": 65, "branch_groups": [{"branches": 18, "range_cm-1": [0, 115], "kinetic_energy_percent": {"Cs": 33, "Au": 31, "Cd": 27}}, {"branches": 8, "range_cm-1": [180, 275], "kinetic_energy_percent": {"S": 85, "Cd": 14}}, {"branches": 4, "range_cm-1": [319, 342], "kinetic_energy_percent": {"S": 89, "Au": 10}}], "zero_point_energy_meV_per_atom": 25.7, "vibrational_free_energy_meV_per_atom": {"50 K": 23, "100 K": 15, "200 K": -14, "298 K": -55, "600 K": -222, "1000 K": -504}, "vibrational_entropy_J_per_K_mol_atoms": {"50 K": 10.6, "100 K": 21.0, "200 K": 35.0, "298 K": 44.2, "600 K": 61.1, "1000 K": 73.7}, "isochoric_heat_capacity_J_per_K_mol_atoms": {"50 K": 12.5, "100 K": 17.7, "200 K": 22.2, "298 K": 23.6, "600 K": 24.6, "1000 K": 24.8}, "isochoric_specific_heat_at_298_K_J_per_g_K": 0.233, "mean_on_site_force_constant_N_per_m": {"Cs": 24, "Cd": 90, "Au": 120, "S": 118}, "rms_displacement_along_one_axis_at_298_K_Å": {"Cs": 0.169, "Cd": 0.152, "Au": 0.144, "S": 0.143}, "rms_displacement_along_one_axis_at_0_K_Å": {"Cs": 0.052, "Cd": 0.049, "Au": 0.042, "S": 0.057}, "rms_displacement_by_axis_at_298_K_Å": {"Cs": {"a": 0.198, "b": 0.154, "c": 0.151}, "Cd": {"a": 0.127, "b": 0.143, "c": 0.181}, "Au": {"a": 0.16, "b": 0.137, "c": 0.135}, "S": {"a": 0.15, "b": 0.14, "c": 0.138}}}, "ground_state": {"method": "r²SCAN+rVV10", "program": "dft", "energy_above_hull_meV_per_atom": 0, "magnetic_order": "none"}, "notes_on_the_results": {"notes": ["The zone's boundary is listed only where a wave doubles the cell. The softest mode there has 61% of its kinetic energy on Au, 25% on Cd and 14% on S, and moves the atoms mostly along a. Au moves furthest."]}, "run_times": {"this_property": ["r²SCAN+rVV10 single point, 13 runs (10 atoms, 64 k-points): 15 to 26 s each on 4 vCPUs (AMD EPYC), summing to 5.0 min.", "r²SCAN+rVV10 single point, 34 runs (20 atoms, 32 k-points): 11 to 21 s each on 16 vCPUs (AMD EPYC), summing to 8.5 min.", "r²SCAN DFPT permittivity and Born charges with their ground state (10 atoms, 48 k-points, further k-points of its own for the field's response): 31 s on 16 vCPUs (AMD EPYC).", "phonopy, phonon spectrum and thermal properties from given force constants (10 atoms): 3 s on 4 vCPUs (AMD EPYC).", "phonopy, phonon density of states from given force constants (10 atoms): 2 s on 4 vCPUs (AMD EPYC).", "phonopy, phonon dispersion from given force constants (10 atoms): 2 s on 4 vCPUs (AMD EPYC).", "Together these used 2.8 vCPU-hours."]}}